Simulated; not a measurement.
{"formula": "K2Al2Sb3", "space_group": "P2_1/c", "property": "band gap", "method": {"name": "HSE06, without phonons or spin–orbit coupling, but for the values that name the coupling", "program": "dft", "known_error": "In our tests on 150 semiconductors to which it gave 1 to 4 eV, HSE06 missed the measured gap by 0.3 eV on average, and was up to about 1 eV too narrow in ionic ones."}, "notes": ["HSE06's band edges were sought on its k-mesh, at points where the ground state's bands lie at or near their edges, and where its own levels pointed to a narrower gap. So a place that symmetry doesn't fix is usually taken from those bands, and is only rough.", "The change that spin–orbit coupling makes to the gap is from HSE06 made self-consistent with it.", "In our tests on 16 gaps under 4 eV, HSE06 with the coupling was 0.2 eV narrower than measured on average, and it can be 1 eV narrower in an ionic crystal.", "Coordinates of k are in the reciprocal axes of the conventional cell."], "structure": {"cell": {"a": 14.762, "b": 7.232, "c": 16.541, "beta": 90.58}, "sites": [["K", "4e", 0.0574, 0.0534, 0.1017], ["K", "4e", 0.1504, 0.5449, 0.019], ["K", "4e", 0.3598, 0.0293, 0.0084], ["K", "4e", 0.4253, 0.5336, 0.1086], ["Al", "4e", 0.0946, 0.738, 0.2618], ["Al", "4e", 0.187, 0.2184, 0.328], ["Al", "4e", 0.3157, 0.7344, 0.3225], ["Al", "4e", 0.4057, 0.2118, 0.2695], ["Sb", "4e", 0.0246, 0.0428, 0.3334], ["Sb", "4e", 0.1712, 0.5572, 0.3891], ["Sb", "4e", 0.2473, 0.6748, 0.6749], ["Sb", "4e", 0.2527, 0.2242, 0.1776], ["Sb", "4e", 0.3358, 0.0514, 0.4026], ["Sb", "4e", 0.4718, 0.5375, 0.3246]], "relaxed_in": "r²SCAN+rVV10", "starting_structure": "a measured one from the Crystallography Open Database"}, "values": {"band_gap_eV": 1.44, "gap_type": "indirect", "valence_top_at": "Γ", "conduction_bottom_at": "zone-boundary point k = (0, 0.5, 0)", "least_direct_gap_eV": 1.71, "least_direct_gap_at": "near k = (0, 0.48, 0.08)", "band_gap_with_spin_orbit_eV": 1.33, "least_direct_gap_with_spin_orbit_eV": 1.57}, "ground_state": {"method": "r²SCAN+rVV10", "program": "dft", "energy_above_hull_meV_per_atom": 0, "band_gap_eV": 1.15, "band_gap_with_spin_orbit_eV": 1.05, "magnetic_order": "none"}, "run_times": {"this_property": ["HSE06 single point with band energies, 2 runs (56 atoms, 4 k-points): 32 s (bands at 1 k-point) and 43 s (bands at 2 k-points) on 32 vCPUs (AMD EPYC).", "HSE06+SOC single point with band energies (56 atoms, 4 k-points, bands at 1 k-point): 3.3 min on 32 vCPUs (AMD EPYC).", "Together these used 2.4 vCPU-hours."]}}